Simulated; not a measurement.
{"formula": "K3(AsF6)Cl2", "space_group": "C2/m", "property": "orbital make-up of the electronic states", "method": {"name": "r²SCAN, with Löwdin's projections of the states", "program": "our DFT code", "known_error": "In our tests on 61 crystals, our DFT code and VASP agreed within 0.05 eV on a centre and 1 point on a share nine times in ten, but another choice of orbitals often changes a share by 10 to 60% of itself, and typically moves a centre by 0.1 eV, or by 0.3 for an early metal's d and 0.7 for a metal's p."}, "notes": ["Our DFT code projects the states on free atoms' orbitals, made orthogonal by Löwdin's method, and our own script averages over energy, so counts and shares are approximate.", "A shell's centre is the mean energy of the middle 80% of its filled states, over all its element's atoms, and its marks are the means around their 10% and 90% points. Its count includes its share of the bonds, so a formally empty shell has one too.", "What a shell has below the lowest energy that is counted, as in the 2s bands of N, O and F, is left out, so its count can be short.", "Energies are from the valence-band top, and states are counted down to −12 eV, or −17 for K 3p and As 4s. A shell may have gaps between its marks, so its centre is a mean and needn't be a level. Weight in a distant band can pull a mark far out, and the centre too.", "The shares of the highest filled and the lowest empty state are means over any states that are degenerate with them. Those within 0.3 eV can differ, since a flatter band nearby can outweigh that state.", "The rest of the states lies in shells that aren't named, such as most elements' outer s, or in no orbital, as between the atoms. At the lowest empty state it is so large that the named shells are a poor description. Most metals' empty p shells aren't projected on, so their neighbours' counts and shares take in part of that weight.", "The remaining notes are on the crystal's structure and ground state.", "The gap of a halide in r²SCAN is typically 25 to 35% too narrow, by our tests."], "values": {"filled_shells": {"K 3p": {"electrons_per_atom": 6.0, "centre_eV": -11.45, "lower_mark_eV": -11.8, "upper_mark_eV": -11.2}, "As 4s": {"electrons_per_atom": 0.6, "centre_eV": -10.91, "lower_mark_eV": -11.3, "upper_mark_eV": -10.9}, "As 4p": {"electrons_per_atom": 0.9, "centre_eV": -7.17, "lower_mark_eV": -7.2, "upper_mark_eV": -6.8}, "Cl 3p": {"electrons_per_atom": 5.8, "centre_eV": -0.5, "lower_mark_eV": -0.8, "upper_mark_eV": -0.2}, "F 2p": {"electrons_per_atom": 5.6, "centre_eV": -4.37, "lower_mark_eV": -7.3, "upper_mark_eV": -2.9}}, "shares_within_0.3_eV_of_the_valence_band_top_percent": {"Cl 3p": 98, "the rest": 2}, "shares_within_0.3_eV_of_the_conduction_band_bottom_percent": {"As 4s": 39, "F 2p": 34, "Cl 3p": 1, "the rest": 27}, "shares_of_the_highest_filled_state_percent": {"Cl 3p": 99, "the rest": 1}, "shares_of_the_lowest_empty_state_percent": {"As 4s": 32, "F 2p": 28, "the rest": 40}}, "structure": {"cell": {"a": 14.949, "b": 7.419, "c": 4.664, "beta": 89.73}, "sites": [["K", "2a", 0, 0, 0], ["K", "4f", 0.25, 0.25, 0.5], ["As", "2d", 0, 0.5, 0.5], ["Cl", "4i", 0.1968, 0, 0.9919], ["F", "4i", 0.3978, 0, 0.3222], ["F", "8j", 0.0412, 0.332, 0.2737]], "relaxed_in": "r²SCAN", "starting_structure": "a calculated one from the Alexandria database"}, "ground_state": {"method": "r²SCAN", "program": "our DFT code", "energy_above_hull_meV_per_atom": 59, "magnetic_order": "none"}, "notes_on_the_results": {"notes": ["The highest energy at which K 3p holds most of the states is −10.99 eV, with no empty range between that and the next filled states."]}, "run_times": {"this_property": ["Our DFT code, r²SCAN single point with density of states (12 atoms, 96 k-points, 972-point k-mesh for the density of states): 28 s on 16 vCPUs (Intel Xeon)."]}}